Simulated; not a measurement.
{"formula": "ZnCoGeO4", "space_group": "P4_122", "property": "electronic permittivity and Born charges", "method": {"name": "HSE06 perturbation theory, with the ions held, on the structure from r²SCAN+U (U = 2.3 eV on Co), in its magnetic order and averaged over that order's domains", "program": "dft", "known_error": "In our tests of HSE06 on 15 magnetic insulators, beside four in which it gave no value or didn't finish, the electronic permittivity was typically 6% from the measured one, and no crystal's mean error was much over 10%, except in two compounds of Eu, whose values were 20 and 51% too high."}, "notes": ["The indices and the reflectance, at normal incidence, hold well below the gap and above the vibrations, and the polarisability is by Clausius and Mossotti's relation. A single permittivity is a mean over directions, and the single index and the reflectance follow from the mean electronic permittivity. The principal indices are listed lowest first, and the birefringence is their spread.", "Tensors have x along a and y in the plane of a and b, and a Born tensor is that of the atom at its site's listed position, with a row for each direction of the field. An element's sites are numbered in the structure's order.", "The structure's stability wasn't tested in HSE06.", "The remaining notes are on the crystal's structure and ground state.", "In our tests on oxides, the gap in r²SCAN with a U missed measured ones by 0.5 eV on average, and was about as often too wide as too narrow.", "r²SCAN+U can choose the wrong magnetic order, or give one to a crystal that really has none."], "structure": {"cell": {"a": 5.949, "c": 8.215}, "sites": [["Zn", "4c", 0.2511, 0.2511, 0.375], ["Co", "4a", 0, 0.2462, 0], ["Ge", "4b", 0.5, 0.2477, 0], ["O", "8d", 0.0321, 0.2724, 0.7473], ["O", "8d", 0.2709, 0.4794, 0.982]], "relaxed_in": "r²SCAN+U (U = 2.3 eV on Co)", "starting_structure": "a calculated one from the Open Quantum Materials Database"}, "values": {"electronic_permittivity": 3.82, "refractive_index": 1.95, "principal_refractive_indices": [1.953, 1.953, 1.955], "birefringence": 0.002, "reflectance_below_the_gap": 0.104, "electronic_polarisability_Å3_per_formula_unit": 8.4, "electronic_permittivity_tensor": [[3.81, 0, 0], [0, 3.81, 0], [0, 0, 3.82]], "born_charges_e": [{"site": "Zn", "mean": 2.31, "tensor": [[2.33, -0.02, 0.08], [-0.02, 2.33, -0.08], [0.02, -0.02, 2.27]]}, {"site": "Co", "mean": 2.06, "tensor": [[2.29, 0, -0.39], [0, 1.68, 0], [-0.36, 0, 2.2]]}, {"site": "Ge", "mean": 3.87, "tensor": [[4.13, 0, 0.56], [0, 3.68, 0], [0.6, 0, 3.81]]}, {"site": "O1", "mean": -2.04, "tensor": [[-2.16, -0.18, -0.16], [-0.15, -2.03, 0.05], [-0.19, 0.01, -1.92]]}, {"site": "O2", "mean": -2.08, "tensor": [[-1.87, 0.19, -0.11], [0.16, -2.16, -0.09], [-0.11, -0.07, -2.22]]}]}, "ground_state": {"method": "r²SCAN+U", "program": "dft", "energy_above_hull_meV_per_atom": 0, "magnetic_order": "antiferromagnetic"}, "run_times": {"this_property": ["HSE06 single point (56 atoms, 3×3×3 k-mesh, spin-polarised): 21 min on 16 vCPUs (AMD EPYC).", "HSE06 DFPT permittivity and Born charges with their ground state (56 atoms, 3×3×3 k-mesh, further k-points of its own for the field's response, spin-polarised): 38 min on 32 vCPUs (Intel Xeon).", "Together these used 26 vCPU-hours."]}}